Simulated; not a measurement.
{"material": "amorphous SiO₂/largely crystalline HfO₂ with an oxide layer of 50% Gd and 50% Ti", "family": "dipole layers between amorphous silica and largely crystalline hafnia", "design": {"dopant": "Gd", "codopant": "Ti", "share": 50}, "added_cations_1e14_per_cm2": {"Gd": 3.63, "Ti": 3.63}, "method": "Learned potentials made this structure. NEP89 quenched the two films, and PET-MAD relaxed them, and then, with every mass set to 25 u, melted the middle of the stack at 5000 K, held it at 3200 K for 4.5 ps, cooled it to 1400 K in 9 ps and then to 100 K, and relaxed it. r²SCAN in VASP at 420 eV (PAW, Γ point, dipole correction) then relaxed it for up to 12 steps, towards 0.12 eV/Å. Atoms tagged 0 stayed where the potentials put them, and those tagged 2 moved as one body. A threshold shift is the vacuum step of a blank, which is the same stack with a layer of HfO₂, less this stack's. The learned potential is poor for open 4f shells, so it melted Y in place of Gd, and only the DFT relaxation tells the two apart. There Gd is trivalent, with its 4f electrons held in the core, so their levels are left out of the gap. Our DFT code has no PAW file of Eu, Gd or Yb with 4f in the core, so VASP calculated these cells. The undoped ones are our DFT code's.", "check_against_measurements": "This method missed its check: for six elements, differences between mean shifts were 0.32 V off, where 0.25 was allowed and predicting no change gives 0.44. That supports a large change's direction, and not its size. The other quantities are unchecked. Measured with Gd alone, in other stacks: about −0.35 V from a cap of unknown dose, though +0.11 V without the gate's silicon overlayer (Caraveo-Frescas et al., Applied Physics Letters, 2012). Measured with Ti alone, in other stacks: about +0.25 V for 1 nm of its oxide (Maeng et al., Applied Physics Letters 96, 082905, 2010).", "limits": "There is no silicon channel, gate metal or fixed charge, and the layer was put at the interface by hand. The potentials have no explicit long-range electrostatics. PET-MAD's energies favour large dipoles more than r²SCAN's do, so it probably exaggerates differences between layers. The slab's free faces can set its gap. The melt's height is fixed by an assumed volume for each oxide, which the added thickness mostly repeats.", "note": "This is one small glass. Its step scatters from glass to glass by 0.6 to 1.2 V, depending on the layer, so only the mean of many is a prediction. A state's shares are of its weight inside VASP's PAW spheres, and another division would give other shares.", "zero_of_the_shifts": "The blank only adds HfO₂ to HfO₂, which should shift nothing, yet its vacuum step lies 0.26 ± 0.05 V from that of the stack with no layer, for an unknown cause. So the zero of these shifts is unsure by about that much, and those from the blank were mostly more negative than the measured ones.", "threshold_shift_of_all_cells_V": {"mean": -0.309, "standard_error": 0.072, "cells": 126, "mean_from_the_stack_with_no_layer": -0.04}, "r2SCAN": {"vacuum_step_hafnia_less_silica_eV": -0.201, "slab_gap_eV": 3.171, "highest_filled_state_shares": {"O": 0.9, "Si": 0.0, "Hf": 0.05, "Ti": 0.03, "Gd": 0.01}, "lowest_empty_state_shares": {"O": 0.09, "Si": 0.0, "Hf": 0.16, "Ti": 0.74, "Gd": 0.01}, "threshold_shift_V": -0.346, "largest_force_left_eV_per_angstrom": 0.06, "dopants": {"Gd": {"effective_coordination_number": 5.65, "oxygen_bond_angstrom": 2.321, "share_of_its_oxygens_on_Si": 0.25, "share_of_its_oxygens_on_Hf": 0.7}, "Ti": {"effective_coordination_number": 4.65, "oxygen_bond_angstrom": 1.897, "share_of_its_oxygens_on_Si": 0.18, "share_of_its_oxygens_on_Hf": 0.59}}, "Si_O_Si_bridges": 43, "oxygens_on_one_Si": 9, "O_O_bonds": 0}, "structure_from_the_learned_potentials": {"cell_angstrom": [10.5, 10.5, 29.0], "elements": "O O Si Si O O O O O Si O O O Si Si Si O O Si O Si O O Si O Si O Si O O O O O O O Si Si O Si O Si Si Si O O O Si Si O Si O O O O Si O O Si O O O O O O Si O O O O O Si O Hf O O O O Hf Hf Hf O O O O O Hf O Hf O Hf O O O O Hf Hf O O Hf O O O Hf Hf Hf O O O O Hf O O Hf O O Hf Hf O O O O O O O O Hf O Hf O O O O Hf O O O Hf Hf O Hf O O Hf O Ti O O O O O O Gd Gd Gd O O Ti O O O O O O Ti Ti Gd", "tags": "0101110001010011111010110011101101100000001000010100000110111011010100112212122211112121211122221212111212221122211211221221111211121221222112121111111111111111111111", "positions_angstrom": [[4.548, 9.423, 6.155], [9.85, 3.512, 9.306], [1.286, 8.733, 8.764], [0.791, 2.527, 9.616], [5.484, 3.659, 12.189], [3.845, 2.067, 10.879], [8.358, 1.677, 8.325], [8.595, 7.397, 7.619], [8.01, 4.345, 7.43], [4.449, 6.565, 10.152], [7.079, 8.586, 5.666], [0.349, 1.625, 10.821], [4.397, 6.359, 8.542], [4.321, 5.8, 7.046], [5.357, 8.479, 12.094], [4.03, 2.874, 12.32], [8.77, 8.364, 10.096], [1.279, 6.096, 14.459], [9.371, 4.673, 10.549], [0.946, 1.65, 8.307], [9.361, 7.324, 9.04], [2.76, 8.645, 8.077], [5.904, 1.124, 9.532], [6.256, 4.298, 10.924], [8.089, 6.135, 5.439], [7.242, 4.876, 6.086], [7.03, 8.797, 12.025], [4.698, 2.221, 9.526], [4.447, 9.745, 12.56], [6.336, 0.711, 5.183], [4.742, 8.088, 10.574], [2.954, 5.965, 10.676], [6.229, 2.314, 7.223], [5.051, 7.191, 12.996], [0.3, 4.854, 11.342], [0.662, 1.818, 6.697], [0.393, 9.435, 6.09], [3.767, 2.085, 8.157], [6.037, 2.273, 5.625], [2.039, 2.406, 6.121], [8.977, 3.139, 7.894], [6.831, 1.205, 8.223], [0.507, 0.044, 11.29], [0.237, 0.528, 5.791], [6.647, 10.227, 7.602], [4.456, 2.57, 5.484], [3.451, 2.866, 6.74], [8.637, 8.73, 11.701], [1.895, 8.942, 5.648], [1.993, 4.704, 11.072], [9.952, 2.892, 6.612], [6.951, 3.549, 5.114], [3.434, 4.455, 7.022], [9.718, 8.455, 5.496], [8.378, 7.651, 6.031], [5.603, 3.591, 9.59], [2.757, 3.966, 12.292], [3.227, 8.516, 6.503], [9.49, 10.144, 11.726], [1.893, 3.676, 9.786], [1.62, 0.097, 12.393], [3.613, 6.975, 6.175], [7.932, 4.132, 11.108], [5.804, 5.816, 10.696], [6.135, 9.835, 6.105], [8.979, 5.882, 9.63], [0.512, 7.299, 8.941], [9.54, 7.732, 12.654], [0.296, 9.447, 7.703], [5.799, 5.492, 6.48], [5.072, 4.639, 17.018], [1.143, 9.605, 10.101], [1.499, 0.109, 22.357], [5.334, 8.863, 21.877], [9.128, 4.985, 17.965], [0.13, 0.113, 23.829], [9.626, 2.844, 16.198], [9.336, 1.858, 23.457], [1.498, 7.109, 22.355], [9.336, 8.857, 23.459], [1.867, 3.28, 16.465], [0.088, 9.275, 14.941], [3.18, 9.091, 18.638], [5.878, 8.592, 18.306], [5.379, 7.112, 23.836], [7.729, 8.711, 19.281], [8.19, 0.108, 23.885], [5.456, 5.512, 19.731], [2.611, 1.859, 22.073], [2.146, 3.593, 18.458], [3.592, 2.311, 18.911], [1.839, 1.054, 14.8], [0.131, 7.112, 23.83], [8.19, 3.609, 23.884], [4.083, 8.857, 23.46], [6.747, 7.109, 22.362], [4.029, 10.2, 15.177], [0.083, 5.365, 21.872], [0.222, 8.8, 19.784], [7.859, 1.859, 22.073], [6.578, 7.171, 20.264], [9.244, 3.669, 20.228], [7.999, 3.572, 17.125], [1.498, 3.609, 22.356], [4.769, 8.885, 19.923], [8.19, 7.108, 23.886], [5.379, 0.111, 23.834], [7.859, 5.36, 22.072], [5.661, 7.917, 15.606], [5.686, 1.623, 19.143], [7.861, 8.858, 22.073], [5.379, 3.611, 23.836], [4.083, 5.358, 23.462], [0.644, 2.1, 18.583], [1.385, 4.075, 20.22], [4.084, 1.858, 23.462], [4.601, 9.122, 16.721], [7.819, 1.965, 18.625], [0.084, 8.863, 21.873], [5.333, 5.364, 21.878], [3.964, 6.937, 19.813], [0.13, 3.61, 23.828], [2.938, 3.61, 23.884], [6.584, 10.331, 20.141], [2.371, 0.622, 17.242], [9.537, 1.797, 19.742], [6.067, 3.638, 20.045], [6.748, 0.108, 22.362], [4.186, 0.31, 20.105], [1.173, 5.474, 18.014], [0.765, 8.236, 17.886], [2.938, 0.108, 23.884], [2.489, 7.043, 18.357], [0.083, 1.864, 21.871], [2.612, 8.859, 22.069], [9.172, 10.123, 19.756], [9.335, 5.359, 23.458], [6.747, 3.609, 22.362], [5.332, 1.864, 21.878], [0.697, 1.468, 16.317], [1.31, 7.096, 20.216], [2.938, 7.109, 23.883], [10.209, 5.343, 19.722], [2.611, 5.359, 22.071], [2.923, 10.136, 13.594], [4.028, 1.994, 13.617], [6.251, 5.586, 17.733], [4.52, 4.927, 15.574], [1.35, 0.01, 20.201], [9.971, 0.078, 17.111], [9.673, 7.075, 15.567], [3.819, 1.784, 15.79], [0.044, 5.005, 15.987], [3.661, 6.711, 14.519], [9.237, 7.347, 19.782], [7.958, 4.794, 15.588], [10.009, 8.865, 16.619], [2.24, 8.412, 13.798], [8.308, 8.448, 17.378], [3.907, 4.908, 18.222], [3.266, 7.497, 16.608], [5.754, 3.145, 17.13], [5.146, 0.574, 17.507], [0.356, 7.691, 14.053], [2.697, 0.541, 19.005], [7.42, 6.822, 16.089]]}, "structure_after_r2SCAN": {"cell_angstrom": [10.5, 10.5, 29.0], "elements": "O O Si Si O O O O O Si O O O Si Si Si O O Si O Si O O Si O Si O Si O O O O O O O Si Si O Si O Si Si Si O O O Si Si O Si O O O O Si O O Si O O O O O O Si O O O O O Si O Hf O O O O Hf Hf Hf O O O O O Hf O Hf O Hf O O O O Hf Hf O O Hf O O O Hf Hf Hf O O O O Hf O O Hf O O Hf Hf O O O O O O O O Hf O Hf O O O O Hf O O O Hf Hf O Hf O O Hf O Ti O O O O O O Gd Gd Gd O O Ti O O O O O O Ti Ti Gd", "tags": "0101110001010011111010110011101101100000001000010100000110111011010100112212122211112121211122221212111212221122211211221221111211121221222112121111111111111111111111", "positions_angstrom": [[4.548, 9.423, 6.155], [9.845, 3.502, 9.308], [1.286, 8.733, 8.764], [0.772, 2.505, 9.631], [5.464, 3.65, 12.19], [3.841, 2.055, 10.882], [8.358, 1.677, 8.325], [8.595, 7.397, 7.619], [8.01, 4.345, 7.43], [4.453, 6.557, 10.158], [7.079, 8.586, 5.666], [0.305, 1.591, 10.814], [4.397, 6.359, 8.542], [4.321, 5.8, 7.046], [5.347, 8.45, 12.117], [4.023, 2.841, 12.336], [8.765, 8.351, 10.094], [1.298, 6.034, 14.448], [9.367, 4.667, 10.563], [0.946, 1.65, 8.307], [9.359, 7.312, 9.044], [2.76, 8.645, 8.077], [5.904, 1.121, 9.53], [6.252, 4.291, 10.935], [8.089, 6.135, 5.439], [7.242, 4.876, 6.086], [7.024, 8.762, 12.023], [4.694, 2.215, 9.532], [4.459, 9.71, 12.624], [6.336, 0.711, 5.183], [4.727, 8.083, 10.584], [2.965, 5.931, 10.671], [6.229, 2.314, 7.223], [5.046, 7.121, 12.965], [0.303, 4.844, 11.34], [0.662, 1.818, 6.697], [0.393, 9.435, 6.09], [3.767, 2.085, 8.157], [6.037, 2.273, 5.625], [2.039, 2.406, 6.121], [8.977, 3.139, 7.894], [6.831, 1.205, 8.223], [0.505, 0.02, 11.314], [0.237, 0.528, 5.791], [6.647, 10.227, 7.602], [4.456, 2.57, 5.484], [3.451, 2.866, 6.74], [8.63, 8.683, 11.709], [1.895, 8.942, 5.648], [1.997, 4.683, 11.084], [9.952, 2.892, 6.612], [6.951, 3.549, 5.114], [3.434, 4.455, 7.022], [9.718, 8.455, 5.496], [8.378, 7.651, 6.031], [5.604, 3.582, 9.594], [2.749, 3.936, 12.306], [3.227, 8.516, 6.503], [9.502, 10.086, 11.764], [1.882, 3.644, 9.806], [1.637, 0.1, 12.39], [3.613, 6.975, 6.175], [7.926, 4.128, 11.111], [5.817, 5.808, 10.677], [6.135, 9.835, 6.105], [8.992, 5.859, 9.617], [0.512, 7.299, 8.941], [9.521, 7.644, 12.62], [0.296, 9.447, 7.703], [5.799, 5.492, 6.48], [5.045, 4.574, 17.104], [1.138, 9.603, 10.099], [1.5, 0.085, 22.366], [5.335, 8.839, 21.887], [9.109, 4.981, 17.984], [0.132, 0.089, 23.839], [9.609, 2.816, 16.232], [9.337, 1.834, 23.467], [1.5, 7.085, 22.365], [9.337, 8.833, 23.469], [1.854, 3.231, 16.508], [0.097, 9.196, 14.916], [3.235, 9.043, 18.639], [5.918, 8.557, 18.297], [5.38, 7.088, 23.845], [7.75, 8.687, 19.312], [8.192, 0.084, 23.895], [5.433, 5.485, 19.779], [2.612, 1.835, 22.083], [2.113, 3.516, 18.511], [3.58, 2.261, 18.949], [1.81, 0.987, 14.822], [0.133, 7.088, 23.84], [8.192, 3.585, 23.894], [4.085, 8.834, 23.47], [6.749, 7.085, 22.371], [3.991, 10.153, 15.246], [0.085, 5.341, 21.882], [0.225, 8.773, 19.81], [7.86, 1.835, 22.083], [6.562, 7.161, 20.278], [9.22, 3.668, 20.258], [7.996, 3.524, 17.19], [1.5, 3.585, 22.366], [4.816, 8.845, 19.936], [8.192, 7.084, 23.896], [5.381, 0.087, 23.844], [7.861, 5.336, 22.082], [5.615, 7.85, 15.606], [5.674, 1.604, 19.188], [7.863, 8.834, 22.083], [5.381, 3.587, 23.846], [4.084, 5.334, 23.472], [0.526, 2.124, 18.588], [1.374, 4.024, 20.256], [4.085, 1.834, 23.472], [4.597, 9.061, 16.763], [7.798, 1.931, 18.682], [0.086, 8.839, 21.883], [5.334, 5.34, 21.888], [3.974, 6.922, 19.834], [0.132, 3.586, 23.838], [2.94, 3.586, 23.894], [6.598, 10.289, 20.154], [2.321, 0.64, 17.286], [9.5, 1.792, 19.811], [6.057, 3.611, 20.083], [6.75, 0.084, 22.372], [4.216, 0.26, 20.16], [1.178, 5.417, 18.07], [0.793, 8.212, 17.916], [2.94, 0.085, 23.894], [2.487, 6.985, 18.409], [0.085, 1.84, 21.881], [2.614, 8.835, 22.079], [9.198, 10.095, 19.757], [9.336, 5.335, 23.468], [6.748, 3.585, 22.371], [5.334, 1.84, 21.888], [0.666, 1.443, 16.342], [1.321, 7.078, 20.234], [2.939, 7.085, 23.893], [10.197, 5.32, 19.752], [2.612, 5.335, 22.081], [2.898, 10.099, 13.656], [4.02, 1.952, 13.626], [6.198, 5.56, 17.796], [4.468, 4.806, 15.654], [1.375, -0.038, 20.211], [9.958, 0.03, 17.059], [9.666, 7.008, 15.56], [3.813, 1.782, 15.852], [0.072, 4.94, 16.033], [3.677, 6.647, 14.562], [9.25, 7.321, 19.821], [7.827, 4.696, 15.652], [10.038, 8.802, 16.618], [2.232, 8.364, 13.787], [8.367, 8.392, 17.438], [3.878, 4.84, 18.302], [3.265, 7.438, 16.664], [5.748, 3.09, 17.235], [5.103, 0.521, 17.574], [0.348, 7.609, 14.04], [2.747, 0.444, 19.031], [7.403, 6.767, 16.159]]}, "run_times": ["melt and quench of 2 cells with the learned potential PET-MAD, 64 runs (166 atoms): 3,699 to 5,642 s each on 4 vCPUs (AMD EPYC).", "r²SCAN relaxation in VASP, 128 runs (166 atoms): 1,316 to 18,866 s each on 16 vCPUs (AMD EPYC, Intel Xeon).", "HSE06 single point in VASP, 4 runs (166 atoms): 1,279 to 2,992 s each on 16 vCPUs (AMD EPYC, Intel Xeon)."]}